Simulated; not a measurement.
{"formula": "Sr4Zr3O10", "space_group": "Pbca", "property": "band gap", "method": {"name": "HSE06, without phonons or spin–orbit coupling, but for the values that name the coupling", "program": "dft"}, "notes": ["HSE06's band edges were sought on its k-mesh, at points where the ground state's bands lie at or near their edges, and where its own levels pointed to a narrower gap. So a place that symmetry doesn't fix is usually taken from those bands, and is only rough.", "Coordinates of k are in the reciprocal axes of the conventional cell."], "caution": "The crystal's structure or ground state is in some doubt; see the notes after the results.", "structure": {"cell": {"a": 5.817, "b": 5.832, "c": 29.125}, "sites": [["Sr", "8c", 0.0047, 0.0291, 0.4299], ["Sr", "8c", 0.0099, 0.5289, 0.794], ["Zr", "4a", 0, 0, 0], ["Zr", "8c", 0.0014, -0.0013, 0.1417], ["O", "8c", 0.0629, 0.5197, 0.288], ["O", "8c", 0.0717, 0.5177, 0.5704], ["O", "8c", 0.2133, 0.7132, 0.9894], ["O", "8c", 0.2137, 0.7138, 0.1506], ["O", "8c", 0.2149, 0.7146, 0.8689]], "relaxed_in": "r²SCAN", "starting_structure": "a calculated one from the Materials Project"}, "values": {"band_gap_eV": 5.3, "gap_type": "indirect", "valence_top_at": "near k = (0.45, 0.35, 0)", "conduction_bottom_at": "Γ", "least_direct_gap_eV": 5.36, "least_direct_gap_at": "Γ", "band_gap_with_spin_orbit_eV": 5.29}, "ground_state": {"method": "r²SCAN", "program": "dft", "energy_above_hull_meV_per_atom": 5, "band_gap_eV": 4.28, "magnetic_order": "none"}, "notes_on_the_results": {"notes": ["The gap with spin–orbit coupling is HSE06's, less the 0.01 eV that the coupling takes from the gap in r²SCAN on this structure.", "The remaining notes are on the crystal's structure and ground state.", "Learned potentials relaxed some other structures of this formula and put them higher, and DFT didn't calculate them, so one may still be lower."], "on_the_method": {"known_error": "In our tests on crystals other than halides to which it gave 4 to 6 eV, HSE06 missed 14 measured band gaps by 0.4 eV on average, nearly always too narrow, and 28 edges of absorption by as much, either way."}}, "run_times": {"this_property": ["HSE06 single point with band energies (68 atoms, 9 k-points, bands at 9 k-points): 1.9 min on 32 vCPUs (AMD EPYC).", "r²SCAN+SOC single point with band energies (68 atoms, 18 k-points, with a search for the band edges over many further k-points): 2.9 min on 16 vCPUs (AMD EPYC).", "Together these used 1.8 vCPU-hours.", "Of these, the runs added for a study of the band edges with spin–orbit coupling (methods run: r²SCAN+SOC) used 46 vCPU-minutes.", "A calculation may also rest on runs that weren't added for it."]}}